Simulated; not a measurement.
{"material": "amorphous Al₀.₇Si₀.₃O₁.₂N₀.₃ on GaN", "family": "amorphous insulators on GaN and silicon carbide", "design": {"channel": "GaN", "host": "Al", "guest": "Si", "share": 0.3, "nitrogen": 0.2}, "what": "one periodic stack of amorphous Al₀.₇Si₀.₃O₁.₂N₀.₃ and GaN(0001), with two interfaces", "formula": "Al37Ga120H18N137O71Si16", "method": "Quenched from the melt with the learned potential PET-MAD, and partly relaxed in r²SCAN with the channel's inner planes held. The barriers use this stack's line-up, HSE06 edges for the channel, and dielectric-dependent PBE0 edges for the vibrating glass. The channel is two mirrored halves, whose backs are capped with hydrogen and face each other across a gap.", "check_against_measurements": {"summary": "Barriers for holes were compared with 18 photoemission values from three groups, mostly of simple oxides on GaN. A change of insulator within one group's values was 0.63 eV off, against 1.03 eV for predicting no change, but among the metal oxides alone it was hardly better than predicting no change. Barriers for electrons failed the same check (1.6 eV off, no better than no change), and oxynitrides, the interface's own dipole and the other properties are unchecked.", "properties": {"barrier for holes": {"bar": "missed, with an error in a change of 0.63 eV, where 0.5 was allowed and predicting no change gives 1.03", "least_change_taken_as_resolved": "0.65 eV"}}, "failed": {"barrier for electrons": "an error in a change of 1.63 eV, against a bar of 0.50 and 1.60 for predicting no change"}}, "known_limit": "Against 12 measured cases on GaN and SiC, ten of this method's conduction edges were within about 0.8 eV, as often high as low. MgO's was about 3 eV too low, and that of an oxide of Al and Ti 1.5 eV too high. So a change in the barrier for electrons between insulators was no better than predicting none.", "caveats": ["By our own rule, a cell is partly crystallised if its cations' strongest Bragg peak is over half a perfect crystal's. Glassy ones have 0.15 to 0.4 of it, and some lie between.", "The hybrid's gaps of these glasses can miss those of real films by about 2 eV either way. Silica's is 9.9 eV against a measured 8.9 (Afanas'ev and Stesmans, 2000), and MgO's barriers on GaN are 2.3 eV for holes and 0.1 for electrons, against a measured 1.2 and 2.8 (Supardan and colleagues, 2019)."], "against_photoemission": "This very pair wasn't compared. In the check's Al₂O₃ on GaN, the insulator's conduction edge over the channel's valence edge is 0.13 eV above the median of 3 series of measurements (whose values span 0.8 eV), and the barrier for holes is within 0.1 eV of the median of 2 series of measurements (whose values span 0.8 eV). Nitrogen moves the valence edge, and this design may miss by another amount.", "quench_ps": 13.8, "partly_crystallised": false, "strongest_bragg_peak_of_the_cations": 0.213, "barriers_ev": {"electrons": 3.11, "holes": 0.202}, "r2scan_gap_at_one_k_point_ev": 1.143, "largest_force_left_ev_angstrom": 0.123, "structure_from_learned_potential": {"lattice_angstrom": [[9.567, 5.524, 0.0], [-9.567, 5.524, 0.0], [0.0, 0.0, 47.729]], "sites_fractional": [["Ga", 0.0098, 0.4988, 0.586], ["Ga", 0.1708, 0.8309, 0.5869], ["Ga", 0.0079, 0.0018, 0.5886], ["Ga", 0.1695, 0.3274, 0.5843], ["Ga", 0.348, 0.6602, 0.5875], ["Ga", 0.3364, 0.17, 0.5864], ["Ga", 0.5077, 0.5022, 0.5874], ["Ga", 0.6655, 0.8362, 0.5913], ["Ga", 0.493, 0.9973, 0.5897], ["Ga", 0.6714, 0.3303, 0.5857], ["Ga", 0.8409, 0.6619, 0.5883], ["Ga", 0.8382, 0.1697, 0.5861], ["N", 0.1804, 0.6685, 0.5744], ["N", 0.332, 0.0008, 0.5739], ["N", 0.1684, 0.1633, 0.5721], ["N", 0.336, 0.492, 0.573], ["N", 0.5028, 0.836, 0.5754], ["N", 0.5056, 0.3351, 0.5737], ["N", 0.6766, 0.6722, 0.5766], ["N", 0.8359, 0.9987, 0.5754], ["N", 0.665, 0.159, 0.5751], ["N", 0.841, 0.499, 0.5733], ["N", 0.0028, 0.8307, 0.5755], ["N", 0.0042, 0.331, 0.5724], ["Ga", 0.169, 0.6672, 0.5334], ["Ga", 0.3334, 0.0002, 0.5333], ["Ga", 0.1665, 0.1657, 0.5323], ["Ga", 0.3335, 0.4992, 0.5325], ["Ga", 0.501, 0.8344, 0.5341], ["Ga", 0.5002, 0.3336, 0.533], ["Ga", 0.6686, 0.6685, 0.5343], ["Ga", 0.8335, 0.9992, 0.5342], ["Ga", 0.6659, 0.1648, 0.5335], ["Ga", 0.8343, 0.5003, 0.5329], ["Ga", 0.0001, 0.8332, 0.5338], ["Ga", 0.0002, 0.333, 0.5322], ["N", 0.0, 0.5, 0.52], ["N", 0.1667, 0.8333, 0.52], ["N", 0.0, 0.0, 0.52], ["N", 0.1667, 0.3333, 0.52], ["N", 0.3333, 0.6667, 0.52], ["N", 0.3333, 0.1667, 0.52], ["N", 0.5, 0.5, 0.52], ["N", 0.6667, 0.8333, 0.52], ["N", 0.5, 0.0, 0.52], ["N", 0.6667, 0.3333, 0.52], ["N", 0.8333, 0.6667, 0.52], ["N", 0.8333, 0.1667, 0.52], ["Ga", 0.0, 0.5, 0.479], ["Ga", 0.1667, 0.8333, 0.479], ["Ga", 0.0, 0.0, 0.479], ["Ga", 0.1667, 0.3333, 0.479], ["Ga", 0.3333, 0.6667, 0.479], ["Ga", 0.3333, 0.1667, 0.479], ["Ga", 0.5, 0.5, 0.479], ["Ga", 0.6667, 0.8333, 0.479], ["Ga", 0.5, 0.0, 0.479], ["Ga", 0.6667, 0.3333, 0.479], ["Ga", 0.8333, 0.6667, 0.479], ["Ga", 0.8333, 0.1667, 0.479], ["N", 0.1667, 0.6667, 0.4656], ["N", 0.3333, 1.0, 0.4656], ["N", 0.1667, 0.1667, 0.4656], ["N", 0.3333, 0.5, 0.4656], ["N", 0.5, 0.8333, 0.4656], ["N", 0.5, 0.3333, 0.4656], ["N", 0.6667, 0.6667, 0.4656], ["N", 0.8333, 1.0, 0.4656], ["N", 0.6667, 0.1667, 0.4656], ["N", 0.8333, 0.5, 0.4656], ["N", 0.0, 0.8333, 0.4656], ["N", 1.0, 0.3333, 0.4656], ["Ga", 0.1667, 0.6667, 0.4246], ["Ga", 0.3333, 1.0, 0.4246], ["Ga", 0.1667, 0.1667, 0.4246], ["Ga", 0.3333, 0.5, 0.4246], ["Ga", 0.5, 0.8333, 0.4246], ["Ga", 0.5, 0.3333, 0.4246], ["Ga", 0.6667, 0.6667, 0.4246], ["Ga", 0.8333, 1.0, 0.4246], ["Ga", 0.6667, 0.1667, 0.4246], ["Ga", 0.8333, 0.5, 0.4246], ["Ga", 0.0, 0.8333, 0.4246], ["Ga", 1.0, 0.3333, 0.4246], ["N", 0.0, 0.5, 0.4112], ["N", 0.1667, 0.8333, 0.4112], ["N", 0.0, 0.0, 0.4112], ["N", 0.1667, 0.3333, 0.4112], ["N", 0.3333, 0.6667, 0.4112], ["N", 0.3333, 0.1667, 0.4112], ["N", 0.5, 0.5, 0.4112], ["N", 0.6667, 0.8333, 0.4112], ["N", 0.5, 0.0, 0.4112], ["N", 0.6667, 0.3333, 0.4112], ["N", 0.8333, 0.6667, 0.4112], ["N", 0.8333, 0.1667, 0.4112], ["Ga", 0.0, 0.5, 0.3702], ["Ga", 0.1667, 0.8333, 0.3702], ["Ga", 0.0, 0.0, 0.3702], ["Ga", 0.1667, 0.3333, 0.3702], ["Ga", 0.3333, 0.6667, 0.3702], ["Ga", 0.3333, 0.1667, 0.3702], ["Ga", 0.5, 0.5, 0.3702], ["Ga", 0.6667, 0.8333, 0.3702], ["Ga", 0.5, 0.0, 0.3702], ["Ga", 0.6667, 0.3333, 0.3702], ["Ga", 0.8333, 0.6667, 0.3702], ["Ga", 0.8333, 0.1667, 0.3702], ["N", 0.1667, 0.6667, 0.3568], ["N", 0.3333, 1.0, 0.3568], ["N", 0.1667, 0.1667, 0.3568], ["N", 0.3333, 0.5, 0.3568], ["N", 0.5, 0.8333, 0.3568], ["N", 0.5, 0.3333, 0.3568], ["N", 0.6667, 0.6667, 0.3568], ["N", 0.8333, 1.0, 0.3568], ["N", 0.6667, 0.1667, 0.3568], ["N", 0.8333, 0.5, 0.3568], ["N", 0.0, 0.8333, 0.3568], ["N", 1.0, 0.3333, 0.3568], ["H", 0.3333, 1.0, 0.3354], ["H", 0.1667, 0.1667, 0.3354], ["H", 0.3333, 0.5, 0.3354], ["H", 0.5, 0.8333, 0.3354], ["H", 0.6667, 0.6667, 0.3354], ["H", 0.6667, 0.1667, 0.3354], ["H", 0.8333, 0.5, 0.3354], ["H", 0.0, 0.8333, 0.3354], ["H", 1.0, 0.3333, 0.3354], ["Ga", 0.9957, 0.5058, 0.9991], ["Ga", 0.1699, 0.8434, 0.0016], ["Ga", 0.0057, 0.0105, 0.0026], ["Ga", 0.1734, 0.3422, 0.9992], ["Ga", 0.3295, 0.6707, 0.9983], ["Ga", 0.3404, 0.1718, 0.0031], ["Ga", 0.5, 0.5048, 0.0037], ["Ga", 0.6717, 0.8436, 0.9985], ["Ga", 0.5034, 0.9961, 0.9952], ["Ga", 0.6702, 0.3391, 0.0025], ["Ga", 0.84, 0.6788, 0.0029], ["Ga", 0.8453, 0.1742, 0.999], ["N", 0.1631, 0.6716, 0.0124], ["N", 0.3419, 0.0055, 0.0136], ["N", 0.1752, 0.1774, 0.0137], ["N", 0.3333, 0.5069, 0.0141], ["N", 0.5006, 0.8334, 0.0127], ["N", 0.5053, 0.3384, 0.0154], ["N", 0.6679, 0.6743, 0.0131], ["N", 0.836, 0.005, 0.0141], ["N", 0.6712, 0.1689, 0.0103], ["N", 0.8337, 0.5043, 0.0146], ["N", 0.0068, 0.8455, 0.0158], ["N", 0.0063, 0.3442, 0.0125], ["Ga", 0.1665, 0.667, 0.054], ["Ga", 0.3354, 0.0001, 0.0544], ["Ga", 0.1678, 0.1684, 0.0549], ["Ga", 0.3323, 0.501, 0.0547], ["Ga", 0.4999, 0.8333, 0.0535], ["Ga", 0.5008, 0.3338, 0.0558], ["Ga", 0.667, 0.6688, 0.0545], ["Ga", 0.8327, 0.9998, 0.0546], ["Ga", 0.6664, 0.1651, 0.0533], ["Ga", 0.8341, 0.5005, 0.0552], ["Ga", 0.0015, 0.8351, 0.0557], ["Ga", 0.0009, 0.3348, 0.0539], ["N", 0.0, 0.5, 0.0678], ["N", 0.1667, 0.8333, 0.0678], ["N", 0.0, 0.0, 0.0678], ["N", 0.1667, 0.3333, 0.0678], ["N", 0.3333, 0.6667, 0.0678], ["N", 0.3333, 0.1667, 0.0678], ["N", 0.5, 0.5, 0.0678], ["N", 0.6667, 0.8333, 0.0678], ["N", 0.5, 0.0, 0.0678], ["N", 0.6667, 0.3333, 0.0678], ["N", 0.8333, 0.6667, 0.0678], ["N", 0.8333, 0.1667, 0.0678], ["Ga", 0.0, 0.5, 0.1088], ["Ga", 0.1667, 0.8333, 0.1088], ["Ga", 0.0, 0.0, 0.1088], ["Ga", 0.1667, 0.3333, 0.1088], ["Ga", 0.3333, 0.6667, 0.1088], ["Ga", 0.3333, 0.1667, 0.1088], ["Ga", 0.5, 0.5, 0.1088], ["Ga", 0.6667, 0.8333, 0.1088], ["Ga", 0.5, 0.0, 0.1088], ["Ga", 0.6667, 0.3333, 0.1088], ["Ga", 0.8333, 0.6667, 0.1088], ["Ga", 0.8333, 0.1667, 0.1088], ["N", 0.1667, 0.6667, 0.1222], ["N", 0.3333, 1.0, 0.1222], ["N", 0.1667, 0.1667, 0.1222], ["N", 0.3333, 0.5, 0.1222], ["N", 0.5, 0.8333, 0.1222], ["N", 0.5, 0.3333, 0.1222], ["N", 0.6667, 0.6667, 0.1222], ["N", 0.8333, 1.0, 0.1222], ["N", 0.6667, 0.1667, 0.1222], ["N", 0.8333, 0.5, 0.1222], ["N", 0.0, 0.8333, 0.1222], ["N", 1.0, 0.3333, 0.1222], ["Ga", 0.1667, 0.6667, 0.1632], ["Ga", 0.3333, 1.0, 0.1632], ["Ga", 0.1667, 0.1667, 0.1632], ["Ga", 0.3333, 0.5, 0.1632], ["Ga", 0.5, 0.8333, 0.1632], ["Ga", 0.5, 0.3333, 0.1632], ["Ga", 0.6667, 0.6667, 0.1632], ["Ga", 0.8333, 1.0, 0.1632], ["Ga", 0.6667, 0.1667, 0.1632], ["Ga", 0.8333, 0.5, 0.1632], ["Ga", 0.0, 0.8333, 0.1632], ["Ga", 1.0, 0.3333, 0.1632], ["N", 0.0, 0.5, 0.1767], ["N", 0.1667, 0.8333, 0.1767], ["N", 0.0, 0.0, 0.1767], ["N", 0.1667, 0.3333, 0.1767], ["N", 0.3333, 0.6667, 0.1767], ["N", 0.3333, 0.1667, 0.1767], ["N", 0.5, 0.5, 0.1767], ["N", 0.6667, 0.8333, 0.1767], ["N", 0.5, 0.0, 0.1767], ["N", 0.6667, 0.3333, 0.1767], ["N", 0.8333, 0.6667, 0.1767], ["N", 0.8333, 0.1667, 0.1767], ["Ga", 0.0, 0.5, 0.2177], ["Ga", 0.1667, 0.8333, 0.2177], ["Ga", 0.0, 0.0, 0.2177], ["Ga", 0.1667, 0.3333, 0.2177], ["Ga", 0.3333, 0.6667, 0.2177], ["Ga", 0.3333, 0.1667, 0.2177], ["Ga", 0.5, 0.5, 0.2177], ["Ga", 0.6667, 0.8333, 0.2177], ["Ga", 0.5, 0.0, 0.2177], ["Ga", 0.6667, 0.3333, 0.2177], ["Ga", 0.8333, 0.6667, 0.2177], ["Ga", 0.8333, 0.1667, 0.2177], ["N", 0.1667, 0.6667, 0.2311], ["N", 0.3333, 1.0, 0.2311], ["N", 0.1667, 0.1667, 0.2311], ["N", 0.3333, 0.5, 0.2311], ["N", 0.5, 0.8333, 0.2311], ["N", 0.5, 0.3333, 0.2311], ["N", 0.6667, 0.6667, 0.2311], ["N", 0.8333, 1.0, 0.2311], ["N", 0.6667, 0.1667, 0.2311], ["N", 0.8333, 0.5, 0.2311], ["N", 0.0, 0.8333, 0.2311], ["N", 1.0, 0.3333, 0.2311], ["H", 0.3333, 1.0, 0.2524], ["H", 0.1667, 0.1667, 0.2524], ["H", 0.3333, 0.5, 0.2524], ["H", 0.5, 0.8333, 0.2524], ["H", 0.6667, 0.6667, 0.2524], ["H", 0.6667, 0.1667, 0.2524], ["H", 0.8333, 0.5, 0.2524], ["H", 0.0, 0.8333, 0.2524], ["H", 1.0, 0.3333, 0.2524], ["Al", 0.1327, 0.5909, 0.9374], ["O", 0.0564, 0.9287, 0.8132], ["O", 0.8993, 0.1021, 0.8231], ["O", 0.0487, 0.3521, 0.6702], ["Si", 0.65, 0.9141, 0.7224], ["Al", 0.9137, 0.826, 0.7264], ["O", 0.6871, 0.9172, 0.854], ["O", 0.1814, 0.4878, 0.9161], ["Al", 0.726, 0.3248, 0.8343], ["O", 0.0063, 0.8777, 0.914], ["Al", 0.94, 0.2719, 0.8386], ["O", 0.759, 0.6354, 0.8228], ["Al", 0.606, 0.5658, 0.9104], ["O", 0.3702, 0.1578, 0.8059], ["O", 0.4589, 0.301, 0.7572], ["O", 0.9112, 0.0631, 0.9175], ["O", 0.6279, 0.0068, 0.805], ["N", 0.8288, 0.6378, 0.721], ["O", 0.2003, 0.1812, 0.6727], ["O", 0.0892, 0.6851, 0.9157], ["Al", 0.9373, 0.0535, 0.7036], ["Si", 0.4993, 0.3438, 0.9513], ["Al", 0.5356, 0.0284, 0.9138], ["Al", 0.0231, 0.0295, 0.8964], ["Si", 0.8369, 0.2261, 0.7272], ["O", 0.1636, 0.319, 0.6257], ["O", 0.6964, 0.9168, 0.6281], ["N", 0.7803, 0.5747, 0.9159], ["O", 0.4803, 0.3692, 0.9181], ["O", 0.7967, 0.9048, 0.7237], ["O", 0.3977, 0.1832, 0.9628], ["N", 0.4626, 0.949, 0.9571], ["N", 0.4453, 0.4581, 0.8242], ["N", 0.6422, 0.3254, 0.7998], ["O", 0.686, 0.3321, 0.6235], ["Al", 0.3536, 0.7771, 0.6985], ["N", 0.7815, 0.2222, 0.7601], ["O", 0.184, 0.3352, 0.9596], ["Al", 0.1738, 0.4616, 0.8788], ["O", 0.6691, 0.88, 0.9596], ["Si", 0.7267, 0.0344, 0.831], ["O", 0.0094, 0.5918, 0.6784], ["O", 0.2549, 0.984, 0.6678], ["N", 0.6395, 0.5623, 0.7682], ["O", 0.587, 0.8991, 0.7528], ["O", 0.347, 0.4522, 0.7693], ["Al", 0.4543, 0.5674, 0.8555], ["O", 0.4286, 0.9792, 0.6261], ["N", 0.9128, 0.3996, 0.8173], ["O", 0.829, 0.0037, 0.6729], ["O", 0.1702, 0.1804, 0.9135], ["Al", 0.0511, 0.1731, 0.9435], ["O", 0.8819, 0.5343, 0.7684], ["O", 0.4721, 0.5003, 0.7213], ["O", 0.0292, 0.022, 0.9639], ["O", 0.8923, 0.206, 0.6259], ["O", 0.752, 0.1826, 0.8456], ["Al", 0.3523, 0.2603, 0.8317], ["O", 0.117, 0.5648, 0.8565], ["O", 0.4668, 0.6407, 0.6166], ["Si", 0.2038, 0.055, 0.692], ["N", 0.0427, 0.9693, 0.7057], ["Al", 0.3622, 0.0399, 0.8753], ["O", 0.7152, 0.4542, 0.6724], ["N", 0.396, 0.7012, 0.8579], ["O", 0.2512, 0.5879, 0.7048], ["Si", 0.514, 0.5838, 0.644], ["O", 0.0446, 0.3011, 0.8665], ["Al", 0.5339, 0.8611, 0.873], ["Al", 0.3387, 0.003, 0.9485], ["Al", 0.4133, 0.5787, 0.6995], ["O", 0.9228, 0.7844, 0.7644], ["Al", 0.075, 0.8239, 0.7867], ["O", 0.1739, 0.89, 0.9631], ["N", 0.3521, 0.1903, 0.8656], ["O", 0.1501, 0.7994, 0.6272], ["Al", 0.3245, 0.2825, 0.8928], ["Si", 0.8034, 0.6139, 0.7562], ["N", 0.0258, 0.037, 0.6275], ["Al", 0.4898, 0.7901, 0.9438], ["Si", 0.0364, 0.3532, 0.6372], ["N", 0.8729, 0.6972, 0.9652], ["O", 0.5432, 0.8677, 0.9103], ["O", 0.9318, 0.7112, 0.866], ["O", 0.971, 0.2074, 0.7204], ["Si", 0.3293, 0.9927, 0.7412], ["O", 0.8935, 0.3883, 0.712], ["O", 0.7064, 0.0801, 0.7125], ["Si", 0.8255, 0.547, 0.9481], ["Al", 0.9569, 0.7044, 0.9017], ["Al", 0.8438, 0.5201, 0.698], ["O", 0.2039, 0.9212, 0.7628], ["O", 0.8998, 0.1697, 0.9628], ["Al", 0.2822, 0.4215, 0.8028], ["Al", 0.0224, 0.6293, 0.6419], ["Al", 0.0702, 0.4785, 0.694], ["O", 0.3162, 0.0946, 0.7178], ["O", 0.3103, 0.7829, 0.6642], ["Al", 0.6178, 0.5118, 0.8051], ["N", 0.0457, 0.4972, 0.6242], ["O", 0.8538, 0.611, 0.6283], ["Al", 0.8151, 0.3695, 0.7823], ["Al", 0.8718, 0.0423, 0.6376], ["O", 0.4939, 0.6186, 0.9279], ["O", 0.6677, 0.3989, 0.9612], ["Si", 0.4877, 0.2204, 0.7823], ["O", 0.704, 0.416, 0.86], ["Si", 0.7043, 0.4657, 0.6398], ["N", 0.1126, 0.7184, 0.8162], ["N", 0.3048, 0.645, 0.9588], ["Al", 0.0644, 0.8379, 0.8439], ["O", 0.318, 0.1966, 0.6234], ["O", 0.2282, 0.8777, 0.8612], ["O", 0.614, 0.6079, 0.8747], ["O", 0.3247, 0.4343, 0.8789], ["O", 0.504, 0.0076, 0.8746], ["Al", 0.6607, 0.8535, 0.6656], ["Al", 0.009, 0.8633, 0.9508], ["O", 0.3914, 0.511, 0.666], ["Si", 0.2971, 0.8984, 0.6465], ["O", 0.3756, 0.0431, 0.9133], ["Al", 0.6272, 0.052, 0.7702], ["Al", 0.7529, 0.589, 0.8571], ["O", 0.5692, 0.4848, 0.628], ["Al", 0.3187, 0.4996, 0.9421], ["O", 0.6993, 0.1419, 0.9251], ["O", 0.4539, 0.4458, 0.9666], ["O", 0.1852, 0.2416, 0.8187], ["Si", 0.1794, 0.1746, 0.6386], ["Al", 0.772, 0.0493, 0.9385], ["Si", 0.4786, 0.4589, 0.7531], ["Al", 0.2568, 0.74, 0.8486], ["O", 0.9576, 0.507, 0.958], ["O", 0.1832, 0.5023, 0.8089], ["O", 0.6561, 0.6991, 0.6583], ["N", 0.536, 0.7983, 0.697], ["O", 0.3481, 0.8799, 0.724], ["O", 0.4764, 0.0833, 0.763], ["Al", 0.0455, 0.0724, 0.8275], ["O", 0.0387, 0.9988, 0.8612], ["Si", 0.0722, 0.5467, 0.8209]]}, "structure_after_r2scan": {"lattice_angstrom": [[9.567, 5.524, 0.0], [-9.567, 5.524, 0.0], [0.0, 0.0, 47.729]], "sites_fractional": [["Ga", 0.0065, 0.4957, 0.5865], ["Ga", 0.1674, 0.8279, 0.5875], ["Ga", 0.004, 0.9991, 0.5889], ["Ga", 0.1663, 0.3247, 0.585], ["Ga", 0.3444, 0.6576, 0.5881], ["Ga", 0.3331, 0.1677, 0.587], ["Ga", 0.5041, 0.5002, 0.5877], ["Ga", 0.6626, 0.8338, 0.5914], ["Ga", 0.4888, 0.9938, 0.5903], ["Ga", 0.6682, 0.3277, 0.5857], ["Ga", 0.8373, 0.6584, 0.5886], ["Ga", 0.8349, 0.1666, 0.5864], ["N", 0.1771, 0.6658, 0.5747], ["N", 0.3288, 0.9985, 0.5742], ["N", 0.1655, 0.1613, 0.5723], ["N", 0.3324, 0.4893, 0.5731], ["N", 0.4997, 0.8334, 0.5755], ["N", 0.5024, 0.3329, 0.5738], ["N", 0.6736, 0.6694, 0.5766], ["N", 0.833, 0.9965, 0.5753], ["N", 0.6618, 0.156, 0.5753], ["N", 0.8384, 0.4966, 0.5733], ["N", 0.9996, 0.8278, 0.5756], ["N", 0.0015, 0.3283, 0.5726], ["Ga", 0.1688, 0.667, 0.5337], ["Ga", 0.3329, 0.0, 0.5336], ["Ga", 0.1663, 0.1657, 0.5326], ["Ga", 0.3331, 0.4988, 0.5327], ["Ga", 0.5005, 0.8342, 0.5343], ["Ga", 0.4997, 0.3333, 0.5333], ["Ga", 0.6684, 0.6682, 0.5345], ["Ga", 0.8333, 0.999, 0.5343], ["Ga", 0.6654, 0.1642, 0.5338], ["Ga", 0.8342, 0.5002, 0.533], ["Ga", 0.9998, 0.8329, 0.5341], ["Ga", 0.0002, 0.3328, 0.5325], ["N", 0.0, 0.5, 0.52], ["N", 0.1667, 0.8333, 0.52], ["N", 0.0, 0.0, 0.52], ["N", 0.1667, 0.3333, 0.52], ["N", 0.3333, 0.6667, 0.52], ["N", 0.3333, 0.1667, 0.52], ["N", 0.5, 0.5, 0.52], ["N", 0.6667, 0.8333, 0.52], ["N", 0.5, 0.0, 0.52], ["N", 0.6667, 0.3333, 0.52], ["N", 0.8333, 0.6667, 0.52], ["N", 0.8333, 0.1667, 0.52], ["Ga", 0.0, 0.5, 0.479], ["Ga", 0.1667, 0.8333, 0.479], ["Ga", 0.0, 0.0, 0.479], ["Ga", 0.1667, 0.3333, 0.479], ["Ga", 0.3333, 0.6667, 0.479], ["Ga", 0.3333, 0.1667, 0.479], ["Ga", 0.5, 0.5, 0.479], ["Ga", 0.6667, 0.8333, 0.479], ["Ga", 0.5, 0.0, 0.479], ["Ga", 0.6667, 0.3333, 0.479], ["Ga", 0.8333, 0.6667, 0.479], ["Ga", 0.8333, 0.1667, 0.479], ["N", 0.1667, 0.6667, 0.4656], ["N", 0.3333, 1.0, 0.4656], ["N", 0.1667, 0.1667, 0.4656], ["N", 0.3333, 0.5, 0.4656], ["N", 0.5, 0.8333, 0.4656], ["N", 0.5, 0.3333, 0.4656], ["N", 0.6667, 0.6667, 0.4656], ["N", 0.8333, 1.0, 0.4656], ["N", 0.6667, 0.1667, 0.4656], ["N", 0.8333, 0.5, 0.4656], ["N", 0.0, 0.8333, 0.4656], ["N", 1.0, 0.3333, 0.4656], ["Ga", 0.1667, 0.6667, 0.4246], ["Ga", 0.3333, 1.0, 0.4246], ["Ga", 0.1667, 0.1667, 0.4246], ["Ga", 0.3333, 0.5, 0.4246], ["Ga", 0.5, 0.8333, 0.4246], ["Ga", 0.5, 0.3333, 0.4246], ["Ga", 0.6667, 0.6667, 0.4246], ["Ga", 0.8333, 1.0, 0.4246], ["Ga", 0.6667, 0.1667, 0.4246], ["Ga", 0.8333, 0.5, 0.4246], ["Ga", 0.0, 0.8333, 0.4246], ["Ga", 1.0, 0.3333, 0.4246], ["N", 0.0, 0.5, 0.4112], ["N", 0.1667, 0.8333, 0.4112], ["N", 0.0, 0.0, 0.4112], ["N", 0.1667, 0.3333, 0.4112], ["N", 0.3333, 0.6667, 0.4112], ["N", 0.3333, 0.1667, 0.4112], ["N", 0.5, 0.5, 0.4112], ["N", 0.6667, 0.8333, 0.4112], ["N", 0.5, 0.0, 0.4112], ["N", 0.6667, 0.3333, 0.4112], ["N", 0.8333, 0.6667, 0.4112], ["N", 0.8333, 0.1667, 0.4112], ["Ga", 0.0, 0.5, 0.3702], ["Ga", 0.1667, 0.8333, 0.3702], ["Ga", 0.0, 0.0, 0.3702], ["Ga", 0.1667, 0.3333, 0.3702], ["Ga", 0.3333, 0.6667, 0.3702], ["Ga", 0.3333, 0.1667, 0.3702], ["Ga", 0.5, 0.5, 0.3702], ["Ga", 0.6667, 0.8333, 0.3702], ["Ga", 0.5, 0.0, 0.3702], ["Ga", 0.6667, 0.3333, 0.3702], ["Ga", 0.8333, 0.6667, 0.3702], ["Ga", 0.8333, 0.1667, 0.3702], ["N", 0.1667, 0.6667, 0.3568], ["N", 0.3333, 1.0, 0.3568], ["N", 0.1667, 0.1667, 0.3568], ["N", 0.3333, 0.5, 0.3568], ["N", 0.5, 0.8333, 0.3568], ["N", 0.5, 0.3333, 0.3568], ["N", 0.6667, 0.6667, 0.3568], ["N", 0.8333, 1.0, 0.3568], ["N", 0.6667, 0.1667, 0.3568], ["N", 0.8333, 0.5, 0.3568], ["N", 0.0, 0.8333, 0.3568], ["N", 1.0, 0.3333, 0.3568], ["H", 0.3333, 1.0, 0.3354], ["H", 0.1667, 0.1667, 0.3354], ["H", 0.3333, 0.5, 0.3354], ["H", 0.5, 0.8333, 0.3354], ["H", 0.6667, 0.6667, 0.3354], ["H", 0.6667, 0.1667, 0.3354], ["H", 0.8333, 0.5, 0.3354], ["H", 0.0, 0.8333, 0.3354], ["H", 1.0, 0.3333, 0.3354], ["Ga", 0.9908, 0.5032, 0.9988], ["Ga", 0.1653, 0.8413, 0.0013], ["Ga", 0.0018, 0.008, 0.0024], ["Ga", 0.1705, 0.3405, 0.9985], ["Ga", 0.3229, 0.6672, 0.9978], ["Ga", 0.337, 0.17, 0.0029], ["Ga", 0.4972, 0.5028, 0.0034], ["Ga", 0.6669, 0.8414, 0.9976], ["Ga", 0.4968, 0.9924, 0.9955], ["Ga", 0.6661, 0.3367, 0.0021], ["Ga", 0.8364, 0.6764, 0.0028], ["Ga", 0.8405, 0.1717, 0.9988], ["N", 0.1582, 0.6694, 0.0125], ["N", 0.3371, 0.0033, 0.0138], ["N", 0.1716, 0.1757, 0.0135], ["N", 0.33, 0.5049, 0.0138], ["N", 0.4959, 0.83, 0.0126], ["N", 0.5019, 0.3359, 0.0155], ["N", 0.6646, 0.6732, 0.013], ["N", 0.832, 0.0027, 0.0138], ["N", 0.6672, 0.1669, 0.0106], ["N", 0.8297, 0.5018, 0.0146], ["N", 0.0033, 0.8438, 0.0158], ["N", 0.0032, 0.342, 0.0122], ["Ga", 0.1658, 0.6667, 0.0538], ["Ga", 0.3348, 0.9999, 0.0543], ["Ga", 0.1674, 0.1684, 0.0546], ["Ga", 0.3317, 0.5008, 0.0543], ["Ga", 0.4993, 0.8326, 0.0532], ["Ga", 0.5006, 0.3335, 0.0557], ["Ga", 0.6664, 0.6689, 0.0542], ["Ga", 0.832, 0.9994, 0.0544], ["Ga", 0.6661, 0.1651, 0.0531], ["Ga", 0.8336, 0.5001, 0.055], ["Ga", 0.0012, 0.835, 0.0555], ["Ga", 0.0007, 0.3348, 0.0536], ["N", 0.0, 0.5, 0.0678], ["N", 0.1667, 0.8333, 0.0678], ["N", 0.0, 0.0, 0.0678], ["N", 0.1667, 0.3333, 0.0678], ["N", 0.3333, 0.6667, 0.0678], ["N", 0.3333, 0.1667, 0.0678], ["N", 0.5, 0.5, 0.0678], ["N", 0.6667, 0.8333, 0.0678], ["N", 0.5, 0.0, 0.0678], ["N", 0.6667, 0.3333, 0.0678], ["N", 0.8333, 0.6667, 0.0678], ["N", 0.8333, 0.1667, 0.0678], ["Ga", 0.0, 0.5, 0.1088], ["Ga", 0.1667, 0.8333, 0.1088], ["Ga", 0.0, 0.0, 0.1088], ["Ga", 0.1667, 0.3333, 0.1088], ["Ga", 0.3333, 0.6667, 0.1088], ["Ga", 0.3333, 0.1667, 0.1088], ["Ga", 0.5, 0.5, 0.1088], ["Ga", 0.6667, 0.8333, 0.1088], ["Ga", 0.5, 0.0, 0.1088], ["Ga", 0.6667, 0.3333, 0.1088], ["Ga", 0.8333, 0.6667, 0.1088], ["Ga", 0.8333, 0.1667, 0.1088], ["N", 0.1667, 0.6667, 0.1222], ["N", 0.3333, 1.0, 0.1222], ["N", 0.1667, 0.1667, 0.1222], ["N", 0.3333, 0.5, 0.1222], ["N", 0.5, 0.8333, 0.1222], ["N", 0.5, 0.3333, 0.1222], ["N", 0.6667, 0.6667, 0.1222], ["N", 0.8333, 1.0, 0.1222], ["N", 0.6667, 0.1667, 0.1222], ["N", 0.8333, 0.5, 0.1222], ["N", 0.0, 0.8333, 0.1222], ["N", 1.0, 0.3333, 0.1222], ["Ga", 0.1667, 0.6667, 0.1632], ["Ga", 0.3333, 1.0, 0.1632], ["Ga", 0.1667, 0.1667, 0.1632], ["Ga", 0.3333, 0.5, 0.1632], ["Ga", 0.5, 0.8333, 0.1632], ["Ga", 0.5, 0.3333, 0.1632], ["Ga", 0.6667, 0.6667, 0.1632], ["Ga", 0.8333, 1.0, 0.1632], ["Ga", 0.6667, 0.1667, 0.1632], ["Ga", 0.8333, 0.5, 0.1632], ["Ga", 0.0, 0.8333, 0.1632], ["Ga", 1.0, 0.3333, 0.1632], ["N", 0.0, 0.5, 0.1767], ["N", 0.1667, 0.8333, 0.1767], ["N", 0.0, 0.0, 0.1767], ["N", 0.1667, 0.3333, 0.1767], ["N", 0.3333, 0.6667, 0.1767], ["N", 0.3333, 0.1667, 0.1767], ["N", 0.5, 0.5, 0.1767], ["N", 0.6667, 0.8333, 0.1767], ["N", 0.5, 0.0, 0.1767], ["N", 0.6667, 0.3333, 0.1767], ["N", 0.8333, 0.6667, 0.1767], ["N", 0.8333, 0.1667, 0.1767], ["Ga", 0.0, 0.5, 0.2177], ["Ga", 0.1667, 0.8333, 0.2177], ["Ga", 0.0, 0.0, 0.2177], ["Ga", 0.1667, 0.3333, 0.2177], ["Ga", 0.3333, 0.6667, 0.2177], ["Ga", 0.3333, 0.1667, 0.2177], ["Ga", 0.5, 0.5, 0.2177], ["Ga", 0.6667, 0.8333, 0.2177], ["Ga", 0.5, 0.0, 0.2177], ["Ga", 0.6667, 0.3333, 0.2177], ["Ga", 0.8333, 0.6667, 0.2177], ["Ga", 0.8333, 0.1667, 0.2177], ["N", 0.1667, 0.6667, 0.2311], ["N", 0.3333, 1.0, 0.2311], ["N", 0.1667, 0.1667, 0.2311], ["N", 0.3333, 0.5, 0.2311], ["N", 0.5, 0.8333, 0.2311], ["N", 0.5, 0.3333, 0.2311], ["N", 0.6667, 0.6667, 0.2311], ["N", 0.8333, 1.0, 0.2311], ["N", 0.6667, 0.1667, 0.2311], ["N", 0.8333, 0.5, 0.2311], ["N", 0.0, 0.8333, 0.2311], ["N", 1.0, 0.3333, 0.2311], ["H", 0.3333, 1.0, 0.2524], ["H", 0.1667, 0.1667, 0.2524], ["H", 0.3333, 0.5, 0.2524], ["H", 0.5, 0.8333, 0.2524], ["H", 0.6667, 0.6667, 0.2524], ["H", 0.6667, 0.1667, 0.2524], ["H", 0.8333, 0.5, 0.2524], ["H", 0.0, 0.8333, 0.2524], ["H", 1.0, 0.3333, 0.2524], ["Al", 0.1155, 0.586, 0.9369], ["O", 0.0283, 0.9148, 0.8129], ["O", 0.871, 0.088, 0.8246], ["O", 0.0358, 0.3416, 0.6707], ["Si", 0.6336, 0.9021, 0.7233], ["Al", 0.8964, 0.8124, 0.7268], ["O", 0.6518, 0.8954, 0.8536], ["O", 0.1633, 0.485, 0.9152], ["Al", 0.6991, 0.31, 0.8353], ["O", 0.9902, 0.8709, 0.9138], ["Al", 0.9146, 0.2594, 0.8402], ["O", 0.7306, 0.6181, 0.8224], ["Al", 0.5866, 0.5554, 0.9105], ["O", 0.3413, 0.1351, 0.8069], ["O", 0.4271, 0.282, 0.7589], ["O", 0.8962, 0.0553, 0.9174], ["O", 0.6029, 0.9992, 0.8059], ["N", 0.8084, 0.6248, 0.721], ["O", 0.1894, 0.1727, 0.6733], ["O", 0.0668, 0.6786, 0.9161], ["Al", 0.9212, 0.042, 0.705], ["Si", 0.492, 0.3387, 0.9512], ["Al", 0.5189, 0.0186, 0.9107], ["Al", 0.0068, 0.022, 0.8961], ["Si", 0.8184, 0.2134, 0.7282], ["O", 0.1564, 0.3136, 0.6262], ["O", 0.69, 0.9094, 0.6282], ["N", 0.761, 0.5666, 0.9166], ["O", 0.4664, 0.3587, 0.9183], ["O", 0.78, 0.8924, 0.7243], ["O", 0.3907, 0.1784, 0.9629], ["N", 0.4543, 0.9446, 0.9577], ["N", 0.4177, 0.4403, 0.8241], ["N", 0.6137, 0.3093, 0.8008], ["O", 0.6794, 0.3268, 0.6233], ["Al", 0.3394, 0.7656, 0.6991], ["N", 0.758, 0.2083, 0.7606], ["O", 0.1741, 0.3309, 0.9589], ["Al", 0.1617, 0.4627, 0.8774], ["O", 0.6567, 0.8744, 0.9588], ["Si", 0.6986, 0.0212, 0.8323], ["O", 0.9961, 0.5801, 0.6791], ["O", 0.241, 0.9751, 0.668], ["N", 0.6126, 0.545, 0.7677], ["O", 0.5695, 0.8872, 0.7535], ["O", 0.3206, 0.44, 0.7692], ["Al", 0.4303, 0.5489, 0.8556], ["O", 0.418, 0.9709, 0.6264], ["N", 0.8832, 0.3827, 0.818], ["O", 0.8183, 0.9971, 0.6734], ["O", 0.1541, 0.1702, 0.9138], ["Al", 0.0374, 0.1663, 0.9431], ["O", 0.8535, 0.5168, 0.7687], ["O", 0.4439, 0.475, 0.7211], ["O", 0.0188, 0.0173, 0.9638], ["O", 0.8855, 0.1999, 0.626], ["O", 0.7264, 0.1687, 0.8477], ["Al", 0.3233, 0.2422, 0.8316], ["O", 0.0828, 0.5517, 0.8564], ["O", 0.4621, 0.6363, 0.6168], ["Si", 0.1871, 0.0429, 0.6925], ["N", 0.0252, 0.956, 0.7057], ["Al", 0.3344, 0.0237, 0.8748], ["O", 0.7043, 0.4435, 0.6724], ["N", 0.3547, 0.672, 0.8587], ["O", 0.2367, 0.5758, 0.7049], ["Si", 0.5072, 0.5783, 0.6444], ["O", 0.0324, 0.2974, 0.866], ["Al", 0.497, 0.8357, 0.8723], ["Al", 0.3317, 0.9993, 0.9485], ["Al", 0.3971, 0.5652, 0.6997], ["O", 0.8981, 0.7684, 0.7646], ["Al", 0.0497, 0.8094, 0.7869], ["O", 0.1663, 0.8879, 0.9631], ["N", 0.3282, 0.1763, 0.8657], ["O", 0.1411, 0.792, 0.6273], ["Al", 0.3079, 0.2711, 0.8933], ["Si", 0.7775, 0.5981, 0.7561], ["N", 0.0182, 0.0321, 0.6277], ["Al", 0.4732, 0.7858, 0.9439], ["Si", 0.0286, 0.3472, 0.6378], ["N", 0.8681, 0.6934, 0.9652], ["O", 0.5104, 0.8507, 0.9094], ["O", 0.904, 0.6999, 0.866], ["O", 0.9537, 0.1953, 0.7219], ["Si", 0.3075, 0.9771, 0.7417], ["O", 0.8778, 0.3758, 0.7125], ["O", 0.6898, 0.0673, 0.7127], ["Si", 0.8142, 0.5419, 0.948], ["Al", 0.9351, 0.6967, 0.9014], ["Al", 0.8291, 0.5082, 0.6988], ["O", 0.179, 0.9046, 0.7626], ["O", 0.8858, 0.1653, 0.9622], ["Al", 0.2542, 0.4067, 0.8027], ["Al", 0.014, 0.6225, 0.6429], ["Al", 0.0546, 0.4654, 0.6951], ["O", 0.299, 0.0813, 0.7182], ["O", 0.2975, 0.7739, 0.6647], ["Al", 0.5907, 0.4928, 0.8047], ["N", 0.0388, 0.4917, 0.6247], ["O", 0.8462, 0.6045, 0.6285], ["Al", 0.7868, 0.3533, 0.783], ["Al", 0.8638, 0.0359, 0.6384], ["O", 0.4756, 0.6085, 0.9279], ["O", 0.6604, 0.3918, 0.9615], ["Si", 0.4593, 0.2019, 0.7835], ["O", 0.6814, 0.4035, 0.8611], ["Si", 0.6964, 0.4591, 0.6399], ["N", 0.0855, 0.7042, 0.816], ["N", 0.2888, 0.6399, 0.9585], ["Al", 0.0356, 0.8267, 0.844], ["O", 0.3105, 0.1914, 0.6238], ["O", 0.1974, 0.8626, 0.8614], ["O", 0.5919, 0.5967, 0.8746], ["O", 0.3073, 0.4223, 0.8804], ["O", 0.4733, 0.9868, 0.8725], ["Al", 0.6515, 0.8452, 0.6665], ["Al", 0.0013, 0.8593, 0.9503], ["O", 0.3821, 0.5046, 0.6657], ["Si", 0.2866, 0.8909, 0.6472], ["O", 0.3597, 0.0315, 0.9129], ["Al", 0.6044, 0.0391, 0.7708], ["Al", 0.7279, 0.5754, 0.8567], ["O", 0.5619, 0.4791, 0.6281], ["Al", 0.2983, 0.4953, 0.9399], ["O", 0.6832, 0.1302, 0.9218], ["O", 0.4518, 0.4417, 0.9671], ["O", 0.1583, 0.2249, 0.8179], ["Si", 0.1719, 0.1682, 0.6393], ["Al", 0.7578, 0.0451, 0.9378], ["Si", 0.4505, 0.4406, 0.7534], ["Al", 0.2222, 0.7243, 0.848], ["O", 0.9461, 0.4998, 0.9582], ["O", 0.1538, 0.4865, 0.809], ["O", 0.6496, 0.693, 0.6586], ["N", 0.5217, 0.7855, 0.6976], ["O", 0.3287, 0.8655, 0.7246], ["O", 0.4522, 0.0675, 0.7636], ["Al", 0.0173, 0.0584, 0.8272], ["O", 0.0114, 0.985, 0.8609], ["Si", 0.0423, 0.5311, 0.8209]]}, "definitions": "The barrier for holes is the channel's valence edge less the insulator's, and that for electrons is the insulator's conduction edge less the channel's. By our own rule, the glass's valence edge passes over one filled level for every 20 anions, which in oxides usually puts it 0.2 to 0.7 eV under the highest, and with nitrogen can put it further. Its conduction edge passes over up to as many empty levels that are spread over fewer than ten atoms.", "run_times": ["r²SCAN and HSE06 on the channel's crystal (4 atoms): 11 s on 16 vCPUs (Intel Xeon).", "melt, quench and vibrations of the glass with PET-MAD, 6 runs (125 atoms): 2,406 to 3,298 s each on 4 vCPUs (AMD EPYC).", "r²SCAN relaxation of the glass in the DFT code, 6 runs (125 atoms): 117 to 375 s each on 16 vCPUs (AMD EPYC, Intel Xeon).", "levels of the glass in the DFT code, once with HSE06 and twice with dielectric-dependent PBE0, 6 runs (125 atoms): 243 to 320 s each on 16 vCPUs (AMD EPYC, Intel Xeon).", "melt and quench of the insulator on the channel with PET-MAD, 10 runs (309 atoms): 877 to 7,105 s each on 16 vCPUs (AMD EPYC, Intel Xeon).", "r²SCAN relaxation of the stack in the DFT code, 10 runs (399 atoms): 389 to 1,146 s each on 16 vCPUs (AMD EPYC, Intel Xeon)."]}